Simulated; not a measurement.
{"material": "amorphous Ta₀.₉Sc₀.₁O₂.₄ on GaN", "family": "amorphous insulators on GaN and silicon carbide", "design": {"channel": "GaN", "host": "Ta", "guest": "Sc", "share": 0.1, "nitrogen": 0}, "what": "one periodic stack of amorphous Ta₀.₉Sc₀.₁O₂.₄ and GaN(0001), with two interfaces", "formula": "Ga120Sc3Ta27H18N120O81", "method": "Quenched from the melt with the learned potential PET-MAD, and partly relaxed in r²SCAN with the channel's inner planes held. The barriers use this stack's line-up, HSE06 edges for the channel, and dielectric-dependent PBE0 edges for the vibrating glass. The channel is two mirrored halves, whose backs are capped with hydrogen and face each other across a gap.", "check_against_measurements": {"summary": "Barriers for holes were compared with 18 photoemission values from three groups, mostly of simple oxides on GaN. A change of insulator within one group's values was 0.63 eV off, against 1.03 eV for predicting no change, but among the metal oxides alone it was hardly better than predicting no change. Barriers for electrons failed the same check (1.6 eV off, no better than no change), and oxynitrides, the interface's own dipole and the other properties are unchecked.", "properties": {"barrier for holes": {"bar": "missed, with an error in a change of 0.63 eV, where 0.5 was allowed and predicting no change gives 1.03", "least_change_taken_as_resolved": "0.65 eV"}}, "failed": {"barrier for electrons": "an error in a change of 1.63 eV, against a bar of 0.50 and 1.60 for predicting no change"}}, "known_limit": "Against 12 measured cases on GaN and SiC, ten of this method's conduction edges were within about 0.8 eV, as often high as low. MgO's was about 3 eV too low, and that of an oxide of Al and Ti 1.5 eV too high. So a change in the barrier for electrons between insulators was no better than predicting none.", "caveats": ["By our own rule, a cell is partly crystallised if its cations' strongest Bragg peak is over half a perfect crystal's. Glassy ones have 0.15 to 0.4 of it, and some lie between.", "The hybrid's gaps of these glasses can miss those of real films by about 2 eV either way. Silica's is 9.9 eV against a measured 8.9 (Afanas'ev and Stesmans, 2000), and MgO's barriers on GaN are 2.3 eV for holes and 0.1 for electrons, against a measured 1.2 and 2.8 (Supardan and colleagues, 2019)."], "against_photoemission": "This very pair wasn't compared. In the check's Ta₂O₅ on GaN, the insulator's conduction edge over the channel's valence edge is 0.78 eV above one group's measured value, and the barrier for holes is 0.44 eV above one group's measured value. This design may miss by another amount.", "quench_ps": 13.8, "partly_crystallised": false, "strongest_bragg_peak_of_the_cations": 0.341, "barriers_ev": {"electrons": 1.355, "holes": 1.066}, "r2scan_gap_at_one_k_point_ev": 2.389, "largest_force_left_ev_angstrom": 0.088, "structure_from_learned_potential": {"lattice_angstrom": [[9.567, 5.524, 0.0], [-9.567, 5.524, 0.0], [0.0, 0.0, 46.463]], "sites_fractional": [["Ga", 0.0014, 0.5032, 0.6021], ["Ga", 0.1657, 0.8327, 0.6029], ["Ga", 0.9984, 0.0002, 0.6014], ["Ga", 0.1647, 0.3314, 0.603], ["Ga", 0.3321, 0.6691, 0.6035], ["Ga", 0.3298, 0.1677, 0.6041], ["Ga", 0.4988, 0.4976, 0.6053], ["Ga", 0.6634, 0.8283, 0.6035], ["Ga", 0.5016, 0.9996, 0.6036], ["Ga", 0.6601, 0.3298, 0.6048], ["Ga", 0.8289, 0.6651, 0.6039], ["Ga", 0.8326, 0.1715, 0.6031], ["N", 0.1668, 0.6676, 0.5885], ["N", 0.3342, 0.0022, 0.5911], ["N", 0.1663, 0.1674, 0.5887], ["N", 0.3327, 0.5005, 0.5914], ["N", 0.4996, 0.8326, 0.5894], ["N", 0.4964, 0.3321, 0.59], ["N", 0.6627, 0.6636, 0.5894], ["N", 0.8284, 0.0, 0.5908], ["N", 0.665, 0.1675, 0.5895], ["N", 0.8297, 0.4971, 0.5912], ["N", 0.997, 0.8308, 0.59], ["N", 0.0008, 0.3352, 0.5892], ["Ga", 0.1671, 0.6668, 0.5473], ["Ga", 0.3339, 0.0008, 0.5484], ["Ga", 0.1675, 0.1673, 0.5474], ["Ga", 0.3339, 0.5003, 0.5487], ["Ga", 0.5, 0.8332, 0.5479], ["Ga", 0.4996, 0.3334, 0.5483], ["Ga", 0.6657, 0.6659, 0.5479], ["Ga", 0.832, 0.9999, 0.5481], ["Ga", 0.6663, 0.167, 0.548], ["Ga", 0.8323, 0.4992, 0.5485], ["Ga", 0.9995, 0.8323, 0.5479], ["Ga", 0.0004, 0.3336, 0.5476], ["N", 0.0, 0.5, 0.5342], ["N", 0.1667, 0.8333, 0.5342], ["N", 0.0, 0.0, 0.5342], ["N", 0.1667, 0.3333, 0.5342], ["N", 0.3333, 0.6667, 0.5342], ["N", 0.3333, 0.1667, 0.5342], ["N", 0.5, 0.5, 0.5342], ["N", 0.6667, 0.8333, 0.5342], ["N", 0.5, 0.0, 0.5342], ["N", 0.6667, 0.3333, 0.5342], ["N", 0.8333, 0.6667, 0.5342], ["N", 0.8333, 0.1667, 0.5342], ["Ga", 0.0, 0.5, 0.4921], ["Ga", 0.1667, 0.8333, 0.4921], ["Ga", 0.0, 0.0, 0.4921], ["Ga", 0.1667, 0.3333, 0.4921], ["Ga", 0.3333, 0.6667, 0.4921], ["Ga", 0.3333, 0.1667, 0.4921], ["Ga", 0.5, 0.5, 0.4921], ["Ga", 0.6667, 0.8333, 0.4921], ["Ga", 0.5, 0.0, 0.4921], ["Ga", 0.6667, 0.3333, 0.4921], ["Ga", 0.8333, 0.6667, 0.4921], ["Ga", 0.8333, 0.1667, 0.4921], ["N", 0.1667, 0.6667, 0.4783], ["N", 0.3333, 1.0, 0.4783], ["N", 0.1667, 0.1667, 0.4783], ["N", 0.3333, 0.5, 0.4783], ["N", 0.5, 0.8333, 0.4783], ["N", 0.5, 0.3333, 0.4783], ["N", 0.6667, 0.6667, 0.4783], ["N", 0.8333, 1.0, 0.4783], ["N", 0.6667, 0.1667, 0.4783], ["N", 0.8333, 0.5, 0.4783], ["N", 0.0, 0.8333, 0.4783], ["N", 1.0, 0.3333, 0.4783], ["Ga", 0.1667, 0.6667, 0.4362], ["Ga", 0.3333, 1.0, 0.4362], ["Ga", 0.1667, 0.1667, 0.4362], ["Ga", 0.3333, 0.5, 0.4362], ["Ga", 0.5, 0.8333, 0.4362], ["Ga", 0.5, 0.3333, 0.4362], ["Ga", 0.6667, 0.6667, 0.4362], ["Ga", 0.8333, 1.0, 0.4362], ["Ga", 0.6667, 0.1667, 0.4362], ["Ga", 0.8333, 0.5, 0.4362], ["Ga", 0.0, 0.8333, 0.4362], ["Ga", 1.0, 0.3333, 0.4362], ["N", 0.0, 0.5, 0.4224], ["N", 0.1667, 0.8333, 0.4224], ["N", 0.0, 0.0, 0.4224], ["N", 0.1667, 0.3333, 0.4224], ["N", 0.3333, 0.6667, 0.4224], ["N", 0.3333, 0.1667, 0.4224], ["N", 0.5, 0.5, 0.4224], ["N", 0.6667, 0.8333, 0.4224], ["N", 0.5, 0.0, 0.4224], ["N", 0.6667, 0.3333, 0.4224], ["N", 0.8333, 0.6667, 0.4224], ["N", 0.8333, 0.1667, 0.4224], ["Ga", 0.0, 0.5, 0.3803], ["Ga", 0.1667, 0.8333, 0.3803], ["Ga", 0.0, 0.0, 0.3803], ["Ga", 0.1667, 0.3333, 0.3803], ["Ga", 0.3333, 0.6667, 0.3803], ["Ga", 0.3333, 0.1667, 0.3803], ["Ga", 0.5, 0.5, 0.3803], ["Ga", 0.6667, 0.8333, 0.3803], ["Ga", 0.5, 0.0, 0.3803], ["Ga", 0.6667, 0.3333, 0.3803], ["Ga", 0.8333, 0.6667, 0.3803], ["Ga", 0.8333, 0.1667, 0.3803], ["N", 0.1667, 0.6667, 0.3665], ["N", 0.3333, 1.0, 0.3665], ["N", 0.1667, 0.1667, 0.3665], ["N", 0.3333, 0.5, 0.3665], ["N", 0.5, 0.8333, 0.3665], ["N", 0.5, 0.3333, 0.3665], ["N", 0.6667, 0.6667, 0.3665], ["N", 0.8333, 1.0, 0.3665], ["N", 0.6667, 0.1667, 0.3665], ["N", 0.8333, 0.5, 0.3665], ["N", 0.0, 0.8333, 0.3665], ["N", 1.0, 0.3333, 0.3665], ["H", 0.3333, 1.0, 0.3446], ["H", 0.1667, 0.1667, 0.3446], ["H", 0.3333, 0.5, 0.3446], ["H", 0.5, 0.8333, 0.3446], ["H", 0.6667, 0.6667, 0.3446], ["H", 0.6667, 0.1667, 0.3446], ["H", 0.8333, 0.5, 0.3446], ["H", 0.0, 0.8333, 0.3446], ["H", 1.0, 0.3333, 0.3446], ["Ga", 0.9982, 0.5006, 0.0009], ["Ga", 0.1606, 0.833, 0.0009], ["Ga", 0.9985, 0.0016, 0.0002], ["Ga", 0.1615, 0.3339, 0.9985], ["Ga", 0.327, 0.6659, 0.001], ["Ga", 0.3297, 0.1678, 0.0028], ["Ga", 0.4994, 0.4962, 0.9984], ["Ga", 0.6579, 0.8284, 0.0002], ["Ga", 0.4993, 0.0032, 0.0022], ["Ga", 0.6651, 0.3323, 0.0012], ["Ga", 0.8321, 0.6691, 0.9984], ["Ga", 0.8305, 0.1688, 0.9983], ["N", 0.1626, 0.6675, 0.0147], ["N", 0.3289, 0.9984, 0.0139], ["N", 0.1623, 0.1693, 0.014], ["N", 0.3328, 0.4997, 0.012], ["N", 0.4951, 0.8324, 0.0145], ["N", 0.4992, 0.3341, 0.0151], ["N", 0.6636, 0.6648, 0.0131], ["N", 0.8272, 0.9984, 0.0119], ["N", 0.6668, 0.1675, 0.0146], ["N", 0.8315, 0.5027, 0.013], ["N", 0.9958, 0.8338, 0.0143], ["N", 0.9962, 0.3333, 0.0142], ["Ga", 0.1662, 0.6667, 0.0563], ["Ga", 0.3326, 0.9994, 0.0562], ["Ga", 0.1656, 0.1674, 0.0559], ["Ga", 0.3335, 0.4994, 0.055], ["Ga", 0.4996, 0.8329, 0.0562], ["Ga", 0.5005, 0.3343, 0.0564], ["Ga", 0.6664, 0.666, 0.0553], ["Ga", 0.8324, 0.0001, 0.0551], ["Ga", 0.6677, 0.1672, 0.0562], ["Ga", 0.8334, 0.501, 0.0555], ["Ga", 0.9991, 0.8331, 0.0559], ["Ga", 0.9996, 0.3331, 0.0557], ["N", 0.0, 0.5, 0.0697], ["N", 0.1667, 0.8333, 0.0697], ["N", 0.0, 0.0, 0.0697], ["N", 0.1667, 0.3333, 0.0697], ["N", 0.3333, 0.6667, 0.0697], ["N", 0.3333, 0.1667, 0.0697], ["N", 0.5, 0.5, 0.0697], ["N", 0.6667, 0.8333, 0.0697], ["N", 0.5, 0.0, 0.0697], ["N", 0.6667, 0.3333, 0.0697], ["N", 0.8333, 0.6667, 0.0697], ["N", 0.8333, 0.1667, 0.0697], ["Ga", 0.0, 0.5, 0.1118], ["Ga", 0.1667, 0.8333, 0.1118], ["Ga", 0.0, 0.0, 0.1118], ["Ga", 0.1667, 0.3333, 0.1118], ["Ga", 0.3333, 0.6667, 0.1118], ["Ga", 0.3333, 0.1667, 0.1118], ["Ga", 0.5, 0.5, 0.1118], ["Ga", 0.6667, 0.8333, 0.1118], ["Ga", 0.5, 0.0, 0.1118], ["Ga", 0.6667, 0.3333, 0.1118], ["Ga", 0.8333, 0.6667, 0.1118], ["Ga", 0.8333, 0.1667, 0.1118], ["N", 0.1667, 0.6667, 0.1256], ["N", 0.3333, 1.0, 0.1256], ["N", 0.1667, 0.1667, 0.1256], ["N", 0.3333, 0.5, 0.1256], ["N", 0.5, 0.8333, 0.1256], ["N", 0.5, 0.3333, 0.1256], ["N", 0.6667, 0.6667, 0.1256], ["N", 0.8333, 1.0, 0.1256], ["N", 0.6667, 0.1667, 0.1256], ["N", 0.8333, 0.5, 0.1256], ["N", 0.0, 0.8333, 0.1256], ["N", 1.0, 0.3333, 0.1256], ["Ga", 0.1667, 0.6667, 0.1677], ["Ga", 0.3333, 1.0, 0.1677], ["Ga", 0.1667, 0.1667, 0.1677], ["Ga", 0.3333, 0.5, 0.1677], ["Ga", 0.5, 0.8333, 0.1677], ["Ga", 0.5, 0.3333, 0.1677], ["Ga", 0.6667, 0.6667, 0.1677], ["Ga", 0.8333, 1.0, 0.1677], ["Ga", 0.6667, 0.1667, 0.1677], ["Ga", 0.8333, 0.5, 0.1677], ["Ga", 0.0, 0.8333, 0.1677], ["Ga", 1.0, 0.3333, 0.1677], ["N", 0.0, 0.5, 0.1815], ["N", 0.1667, 0.8333, 0.1815], ["N", 0.0, 0.0, 0.1815], ["N", 0.1667, 0.3333, 0.1815], ["N", 0.3333, 0.6667, 0.1815], ["N", 0.3333, 0.1667, 0.1815], ["N", 0.5, 0.5, 0.1815], ["N", 0.6667, 0.8333, 0.1815], ["N", 0.5, 0.0, 0.1815], ["N", 0.6667, 0.3333, 0.1815], ["N", 0.8333, 0.6667, 0.1815], ["N", 0.8333, 0.1667, 0.1815], ["Ga", 0.0, 0.5, 0.2236], ["Ga", 0.1667, 0.8333, 0.2236], ["Ga", 0.0, 0.0, 0.2236], ["Ga", 0.1667, 0.3333, 0.2236], ["Ga", 0.3333, 0.6667, 0.2236], ["Ga", 0.3333, 0.1667, 0.2236], ["Ga", 0.5, 0.5, 0.2236], ["Ga", 0.6667, 0.8333, 0.2236], ["Ga", 0.5, 0.0, 0.2236], ["Ga", 0.6667, 0.3333, 0.2236], ["Ga", 0.8333, 0.6667, 0.2236], ["Ga", 0.8333, 0.1667, 0.2236], ["N", 0.1667, 0.6667, 0.2374], ["N", 0.3333, 1.0, 0.2374], ["N", 0.1667, 0.1667, 0.2374], ["N", 0.3333, 0.5, 0.2374], ["N", 0.5, 0.8333, 0.2374], ["N", 0.5, 0.3333, 0.2374], ["N", 0.6667, 0.6667, 0.2374], ["N", 0.8333, 1.0, 0.2374], ["N", 0.6667, 0.1667, 0.2374], ["N", 0.8333, 0.5, 0.2374], ["N", 0.0, 0.8333, 0.2374], ["N", 1.0, 0.3333, 0.2374], ["H", 0.3333, 1.0, 0.2593], ["H", 0.1667, 0.1667, 0.2593], ["H", 0.3333, 0.5, 0.2593], ["H", 0.5, 0.8333, 0.2593], ["H", 0.6667, 0.6667, 0.2593], ["H", 0.6667, 0.1667, 0.2593], ["H", 0.8333, 0.5, 0.2593], ["H", 0.0, 0.8333, 0.2593], ["H", 1.0, 0.3333, 0.2593], ["O", 0.9738, 0.6643, 0.7441], ["O", 0.7459, 0.7186, 0.8106], ["Ta", 0.9861, 0.2726, 0.7303], ["Ta", 0.0117, 0.3528, 0.6655], ["O", 0.4189, 0.9981, 0.8665], ["Ta", 0.186, 0.9754, 0.8054], ["O", 0.1352, 0.3435, 0.9599], ["O", 0.6398, 0.5493, 0.7674], ["O", 0.1264, 0.7922, 0.792], ["O", 0.6346, 0.441, 0.9063], ["O", 0.8227, 0.9391, 0.848], ["Ta", 0.2558, 0.1583, 0.7409], ["O", 0.4636, 0.1259, 0.9184], ["O", 0.3399, 0.6995, 0.643], ["O", 0.6423, 0.9837, 0.6901], ["O", 0.649, 0.3166, 0.9618], ["O", 0.0173, 0.0252, 0.6398], ["O", 0.3128, 0.1823, 0.6445], ["O", 0.5212, 0.0028, 0.9626], ["Ta", 0.8722, 0.0268, 0.8131], ["O", 0.497, 0.2967, 0.8095], ["O", 0.0154, 0.9955, 0.9611], ["O", 0.5682, 0.8791, 0.9069], ["O", 0.5282, 0.6899, 0.6914], ["O", 0.8023, 0.6776, 0.8748], ["Ta", 0.5189, 0.838, 0.6677], ["O", 0.002, 0.3847, 0.8507], ["Ta", 0.9869, 0.8138, 0.7172], ["Ta", 0.1444, 0.4444, 0.8768], ["Ta", 0.9858, 0.8614, 0.9342], ["O", 0.3497, 0.2679, 0.9083], ["O", 0.0133, 0.9908, 0.8032], ["O", 0.5517, 0.7629, 0.8525], ["Ta", 0.5904, 0.3648, 0.7758], ["O", 0.1375, 0.5108, 0.688], ["O", 0.7462, 0.3523, 0.7851], ["O", 0.35, 0.7752, 0.6938], ["Ta", 0.1767, 0.6876, 0.6685], ["Ta", 0.696, 0.7232, 0.8492], ["O", 0.3124, 0.8086, 0.9156], ["O", 0.0537, 0.9788, 0.6921], ["O", 0.145, 0.5253, 0.9151], ["Ta", 0.4797, 0.848, 0.9415], ["O", 0.7262, 0.9201, 0.7884], ["Ta", 0.4835, 0.2986, 0.6722], ["Ta", 0.8201, 0.5149, 0.8908], ["O", 0.1647, 0.9651, 0.7365], ["O", 0.253, 0.1358, 0.7812], ["Ta", 0.4791, 0.1366, 0.8341], ["O", 0.9009, 0.2092, 0.8108], ["Ta", 0.6625, 0.6382, 0.6701], ["O", 0.9929, 0.6774, 0.9126], ["O", 0.8462, 0.2256, 0.6417], ["O", 0.5074, 0.4807, 0.6448], ["Ta", 0.4485, 0.4276, 0.8797], ["Ta", 0.1351, 0.1358, 0.6687], ["Ta", 0.3908, 0.6628, 0.7267], ["O", 0.539, 0.9918, 0.6423], ["Ta", 0.7088, 0.7498, 0.771], ["O", 0.8716, 0.2973, 0.6956], ["Ta", 0.0812, 0.622, 0.7679], ["O", 0.8407, 0.1382, 0.7463], ["O", 0.813, 0.7352, 0.6968], ["O", 0.5988, 0.7844, 0.9605], ["O", 0.0323, 0.2754, 0.9027], ["O", 0.6155, 0.2912, 0.6436], ["O", 0.8132, 0.4513, 0.853], ["O", 0.0705, 0.732, 0.6936], ["O", 0.5254, 0.4817, 0.9584], ["O", 0.1275, 0.8107, 0.9607], ["O", 0.3858, 0.0162, 0.8036], ["Sc", 0.6777, 0.1642, 0.6722], ["O", 0.1496, 0.9712, 0.9079], ["O", 0.8292, 0.8388, 0.9169], ["O", 0.3106, 0.6942, 0.9616], ["O", 0.3194, 0.4834, 0.7274], ["O", 0.0438, 0.2199, 0.6901], ["O", 0.1716, 0.8112, 0.6415], ["O", 0.141, 0.3116, 0.643], ["O", 0.2256, 0.028, 0.8435], ["O", 0.1231, 0.2149, 0.7422], ["O", 0.601, 0.4686, 0.6919], ["O", 0.305, 0.2234, 0.697], ["O", 0.0276, 0.439, 0.7499], ["O", 0.4471, 0.246, 0.8637], ["Ta", 0.3283, 0.0874, 0.8916], ["Ta", 0.1424, 0.6772, 0.9354], ["O", 0.6376, 0.7886, 0.6436], ["O", 0.9974, 0.5146, 0.8021], ["O", 0.7919, 0.6528, 0.6424], ["O", 0.4632, 0.2608, 0.7464], ["O", 0.2736, 0.389, 0.865], ["Ta", 0.8592, 0.3555, 0.8221], ["Sc", 0.4271, 0.8121, 0.8744], ["Sc", 0.6559, 0.6694, 0.9342], ["O", 0.8696, 0.4001, 0.9104], ["O", 0.8669, 0.8292, 0.7491], ["O", 0.0177, 0.5138, 0.9607], ["O", 0.2638, 0.6889, 0.752], ["O", 0.3487, 0.1903, 0.964], ["Ta", 0.4991, 0.3, 0.9412], ["O", 0.833, 0.6966, 0.9587], ["O", 0.5292, 0.1848, 0.692], ["O", 0.2533, 0.6319, 0.8661], ["Ta", 0.9909, 0.3355, 0.9371], ["O", 0.6662, 0.1927, 0.8319], ["O", 0.5614, 0.521, 0.8482], ["O", 0.551, 0.7303, 0.7507], ["O", 0.846, 0.1966, 0.9591], ["O", 0.0357, 0.5188, 0.642], ["O", 0.4998, 0.5808, 0.9035]]}, "structure_after_r2scan": {"lattice_angstrom": [[9.567, 5.524, 0.0], [-9.567, 5.524, 0.0], [0.0, 0.0, 46.463]], "sites_fractional": [["Ga", 0.0042, 0.5036, 0.6025], ["Ga", 0.1683, 0.8329, 0.6034], ["Ga", 0.0014, 0.001, 0.602], ["Ga", 0.1678, 0.3318, 0.6031], ["Ga", 0.3352, 0.6698, 0.6036], ["Ga", 0.333, 0.1683, 0.6042], ["Ga", 0.502, 0.4982, 0.6058], ["Ga", 0.6665, 0.8287, 0.6036], ["Ga", 0.5049, 0.0001, 0.6039], ["Ga", 0.6632, 0.3302, 0.6049], ["Ga", 0.8318, 0.6657, 0.6042], ["Ga", 0.8355, 0.1723, 0.6033], ["N", 0.1695, 0.668, 0.5888], ["N", 0.337, 0.0024, 0.5913], ["N", 0.1693, 0.1678, 0.5889], ["N", 0.3358, 0.5011, 0.5915], ["N", 0.5028, 0.8334, 0.5896], ["N", 0.4994, 0.3329, 0.5902], ["N", 0.6654, 0.6639, 0.5896], ["N", 0.8316, 0.0008, 0.591], ["N", 0.6679, 0.168, 0.5898], ["N", 0.8328, 0.4978, 0.5913], ["N", 0.9999, 0.8318, 0.5903], ["N", 0.0036, 0.3359, 0.5893], ["Ga", 0.1674, 0.6669, 0.5475], ["Ga", 0.3342, 0.0008, 0.5486], ["Ga", 0.1677, 0.1673, 0.5475], ["Ga", 0.3343, 0.5004, 0.5488], ["Ga", 0.5004, 0.8334, 0.5479], ["Ga", 0.4999, 0.3336, 0.5484], ["Ga", 0.666, 0.6658, 0.5481], ["Ga", 0.8324, 0.0, 0.5483], ["Ga", 0.6667, 0.1671, 0.5481], ["Ga", 0.8327, 0.4994, 0.5486], ["Ga", 0.9998, 0.8325, 0.5481], ["Ga", 0.0007, 0.3337, 0.5477], ["N", 0.0, 0.5, 0.5342], ["N", 0.1667, 0.8333, 0.5342], ["N", 0.0, 0.0, 0.5342], ["N", 0.1667, 0.3333, 0.5342], ["N", 0.3333, 0.6667, 0.5342], ["N", 0.3333, 0.1667, 0.5342], ["N", 0.5, 0.5, 0.5342], ["N", 0.6667, 0.8333, 0.5342], ["N", 0.5, 0.0, 0.5342], ["N", 0.6667, 0.3333, 0.5342], ["N", 0.8333, 0.6667, 0.5342], ["N", 0.8333, 0.1667, 0.5342], ["Ga", 0.0, 0.5, 0.4921], ["Ga", 0.1667, 0.8333, 0.4921], ["Ga", 0.0, 0.0, 0.4921], ["Ga", 0.1667, 0.3333, 0.4921], ["Ga", 0.3333, 0.6667, 0.4921], ["Ga", 0.3333, 0.1667, 0.4921], ["Ga", 0.5, 0.5, 0.4921], ["Ga", 0.6667, 0.8333, 0.4921], ["Ga", 0.5, 0.0, 0.4921], ["Ga", 0.6667, 0.3333, 0.4921], ["Ga", 0.8333, 0.6667, 0.4921], ["Ga", 0.8333, 0.1667, 0.4921], ["N", 0.1667, 0.6667, 0.4783], ["N", 0.3333, 1.0, 0.4783], ["N", 0.1667, 0.1667, 0.4783], ["N", 0.3333, 0.5, 0.4783], ["N", 0.5, 0.8333, 0.4783], ["N", 0.5, 0.3333, 0.4783], ["N", 0.6667, 0.6667, 0.4783], ["N", 0.8333, 1.0, 0.4783], ["N", 0.6667, 0.1667, 0.4783], ["N", 0.8333, 0.5, 0.4783], ["N", 0.0, 0.8333, 0.4783], ["N", 1.0, 0.3333, 0.4783], ["Ga", 0.1667, 0.6667, 0.4362], ["Ga", 0.3333, 1.0, 0.4362], ["Ga", 0.1667, 0.1667, 0.4362], ["Ga", 0.3333, 0.5, 0.4362], ["Ga", 0.5, 0.8333, 0.4362], ["Ga", 0.5, 0.3333, 0.4362], ["Ga", 0.6667, 0.6667, 0.4362], ["Ga", 0.8333, 1.0, 0.4362], ["Ga", 0.6667, 0.1667, 0.4362], ["Ga", 0.8333, 0.5, 0.4362], ["Ga", 0.0, 0.8333, 0.4362], ["Ga", 1.0, 0.3333, 0.4362], ["N", 0.0, 0.5, 0.4224], ["N", 0.1667, 0.8333, 0.4224], ["N", 0.0, 0.0, 0.4224], ["N", 0.1667, 0.3333, 0.4224], ["N", 0.3333, 0.6667, 0.4224], ["N", 0.3333, 0.1667, 0.4224], ["N", 0.5, 0.5, 0.4224], ["N", 0.6667, 0.8333, 0.4224], ["N", 0.5, 0.0, 0.4224], ["N", 0.6667, 0.3333, 0.4224], ["N", 0.8333, 0.6667, 0.4224], ["N", 0.8333, 0.1667, 0.4224], ["Ga", 0.0, 0.5, 0.3803], ["Ga", 0.1667, 0.8333, 0.3803], ["Ga", 0.0, 0.0, 0.3803], ["Ga", 0.1667, 0.3333, 0.3803], ["Ga", 0.3333, 0.6667, 0.3803], ["Ga", 0.3333, 0.1667, 0.3803], ["Ga", 0.5, 0.5, 0.3803], ["Ga", 0.6667, 0.8333, 0.3803], ["Ga", 0.5, 0.0, 0.3803], ["Ga", 0.6667, 0.3333, 0.3803], ["Ga", 0.8333, 0.6667, 0.3803], ["Ga", 0.8333, 0.1667, 0.3803], ["N", 0.1667, 0.6667, 0.3665], ["N", 0.3333, 1.0, 0.3665], ["N", 0.1667, 0.1667, 0.3665], ["N", 0.3333, 0.5, 0.3665], ["N", 0.5, 0.8333, 0.3665], ["N", 0.5, 0.3333, 0.3665], ["N", 0.6667, 0.6667, 0.3665], ["N", 0.8333, 1.0, 0.3665], ["N", 0.6667, 0.1667, 0.3665], ["N", 0.8333, 0.5, 0.3665], ["N", 0.0, 0.8333, 0.3665], ["N", 1.0, 0.3333, 0.3665], ["H", 0.3333, 1.0, 0.3446], ["H", 0.1667, 0.1667, 0.3446], ["H", 0.3333, 0.5, 0.3446], ["H", 0.5, 0.8333, 0.3446], ["H", 0.6667, 0.6667, 0.3446], ["H", 0.6667, 0.1667, 0.3446], ["H", 0.8333, 0.5, 0.3446], ["H", 0.0, 0.8333, 0.3446], ["H", 1.0, 0.3333, 0.3446], ["Ga", 0.0007, 0.5001, 0.0006], ["Ga", 0.1626, 0.8323, 0.0007], ["Ga", 0.0006, 0.0008, 0.0], ["Ga", 0.1642, 0.3342, 0.9987], ["Ga", 0.3299, 0.6663, 0.0012], ["Ga", 0.332, 0.1677, 0.0024], ["Ga", 0.5017, 0.4951, 0.9979], ["Ga", 0.6599, 0.8273, 0.0003], ["Ga", 0.5019, 0.0029, 0.0023], ["Ga", 0.6667, 0.3319, 0.0007], ["Ga", 0.8347, 0.6689, 0.9985], ["Ga", 0.8331, 0.1689, 0.9981], ["N", 0.1647, 0.6672, 0.0147], ["N", 0.3311, 0.9982, 0.0137], ["N", 0.1645, 0.1688, 0.0138], ["N", 0.3356, 0.4999, 0.0121], ["N", 0.4977, 0.8324, 0.0148], ["N", 0.5012, 0.3336, 0.015], ["N", 0.6657, 0.6639, 0.0131], ["N", 0.8295, 0.9981, 0.0118], ["N", 0.6696, 0.1679, 0.0145], ["N", 0.8338, 0.5019, 0.0128], ["N", 0.9982, 0.8337, 0.0144], ["N", 0.9986, 0.3332, 0.0142], ["Ga", 0.1662, 0.6667, 0.0562], ["Ga", 0.3327, 0.9994, 0.0561], ["Ga", 0.1659, 0.1674, 0.0558], ["Ga", 0.334, 0.4994, 0.055], ["Ga", 0.4999, 0.833, 0.0563], ["Ga", 0.5007, 0.3343, 0.0562], ["Ga", 0.6665, 0.6657, 0.0552], ["Ga", 0.8327, 0.0002, 0.0549], ["Ga", 0.6681, 0.1675, 0.0561], ["Ga", 0.8336, 0.5008, 0.0553], ["Ga", 0.9993, 0.833, 0.0559], ["Ga", 0.9998, 0.3331, 0.0556], ["N", 0.0, 0.5, 0.0697], ["N", 0.1667, 0.8333, 0.0697], ["N", 0.0, 0.0, 0.0697], ["N", 0.1667, 0.3333, 0.0697], ["N", 0.3333, 0.6667, 0.0697], ["N", 0.3333, 0.1667, 0.0697], ["N", 0.5, 0.5, 0.0697], ["N", 0.6667, 0.8333, 0.0697], ["N", 0.5, 0.0, 0.0697], ["N", 0.6667, 0.3333, 0.0697], ["N", 0.8333, 0.6667, 0.0697], ["N", 0.8333, 0.1667, 0.0697], ["Ga", 0.0, 0.5, 0.1118], ["Ga", 0.1667, 0.8333, 0.1118], ["Ga", 0.0, 0.0, 0.1118], ["Ga", 0.1667, 0.3333, 0.1118], ["Ga", 0.3333, 0.6667, 0.1118], ["Ga", 0.3333, 0.1667, 0.1118], ["Ga", 0.5, 0.5, 0.1118], ["Ga", 0.6667, 0.8333, 0.1118], ["Ga", 0.5, 0.0, 0.1118], ["Ga", 0.6667, 0.3333, 0.1118], ["Ga", 0.8333, 0.6667, 0.1118], ["Ga", 0.8333, 0.1667, 0.1118], ["N", 0.1667, 0.6667, 0.1256], ["N", 0.3333, 1.0, 0.1256], ["N", 0.1667, 0.1667, 0.1256], ["N", 0.3333, 0.5, 0.1256], ["N", 0.5, 0.8333, 0.1256], ["N", 0.5, 0.3333, 0.1256], ["N", 0.6667, 0.6667, 0.1256], ["N", 0.8333, 1.0, 0.1256], ["N", 0.6667, 0.1667, 0.1256], ["N", 0.8333, 0.5, 0.1256], ["N", 0.0, 0.8333, 0.1256], ["N", 1.0, 0.3333, 0.1256], ["Ga", 0.1667, 0.6667, 0.1677], ["Ga", 0.3333, 1.0, 0.1677], ["Ga", 0.1667, 0.1667, 0.1677], ["Ga", 0.3333, 0.5, 0.1677], ["Ga", 0.5, 0.8333, 0.1677], ["Ga", 0.5, 0.3333, 0.1677], ["Ga", 0.6667, 0.6667, 0.1677], ["Ga", 0.8333, 1.0, 0.1677], ["Ga", 0.6667, 0.1667, 0.1677], ["Ga", 0.8333, 0.5, 0.1677], ["Ga", 0.0, 0.8333, 0.1677], ["Ga", 1.0, 0.3333, 0.1677], ["N", 0.0, 0.5, 0.1815], ["N", 0.1667, 0.8333, 0.1815], ["N", 0.0, 0.0, 0.1815], ["N", 0.1667, 0.3333, 0.1815], ["N", 0.3333, 0.6667, 0.1815], ["N", 0.3333, 0.1667, 0.1815], ["N", 0.5, 0.5, 0.1815], ["N", 0.6667, 0.8333, 0.1815], ["N", 0.5, 0.0, 0.1815], ["N", 0.6667, 0.3333, 0.1815], ["N", 0.8333, 0.6667, 0.1815], ["N", 0.8333, 0.1667, 0.1815], ["Ga", 0.0, 0.5, 0.2236], ["Ga", 0.1667, 0.8333, 0.2236], ["Ga", 0.0, 0.0, 0.2236], ["Ga", 0.1667, 0.3333, 0.2236], ["Ga", 0.3333, 0.6667, 0.2236], ["Ga", 0.3333, 0.1667, 0.2236], ["Ga", 0.5, 0.5, 0.2236], ["Ga", 0.6667, 0.8333, 0.2236], ["Ga", 0.5, 0.0, 0.2236], ["Ga", 0.6667, 0.3333, 0.2236], ["Ga", 0.8333, 0.6667, 0.2236], ["Ga", 0.8333, 0.1667, 0.2236], ["N", 0.1667, 0.6667, 0.2374], ["N", 0.3333, 1.0, 0.2374], ["N", 0.1667, 0.1667, 0.2374], ["N", 0.3333, 0.5, 0.2374], ["N", 0.5, 0.8333, 0.2374], ["N", 0.5, 0.3333, 0.2374], ["N", 0.6667, 0.6667, 0.2374], ["N", 0.8333, 1.0, 0.2374], ["N", 0.6667, 0.1667, 0.2374], ["N", 0.8333, 0.5, 0.2374], ["N", 0.0, 0.8333, 0.2374], ["N", 1.0, 0.3333, 0.2374], ["H", 0.3333, 1.0, 0.2593], ["H", 0.1667, 0.1667, 0.2593], ["H", 0.3333, 0.5, 0.2593], ["H", 0.5, 0.8333, 0.2593], ["H", 0.6667, 0.6667, 0.2593], ["H", 0.6667, 0.1667, 0.2593], ["H", 0.8333, 0.5, 0.2593], ["H", 0.0, 0.8333, 0.2593], ["H", 1.0, 0.3333, 0.2593], ["O", 0.9904, 0.6739, 0.7456], ["O", 0.7711, 0.7332, 0.8113], ["Ta", 0.0119, 0.2853, 0.7311], ["Ta", 0.0196, 0.3521, 0.6657], ["O", 0.4392, 0.0069, 0.867], ["Ta", 0.2054, 0.9818, 0.808], ["O", 0.1431, 0.3437, 0.96], ["O", 0.6593, 0.5569, 0.7699], ["O", 0.144, 0.8016, 0.7938], ["O", 0.6449, 0.4427, 0.906], ["O", 0.8443, 0.9518, 0.8486], ["Ta", 0.2748, 0.1623, 0.7418], ["O", 0.4659, 0.1242, 0.9177], ["O", 0.347, 0.7006, 0.6432], ["O", 0.6479, 0.9841, 0.6906], ["O", 0.6515, 0.3139, 0.9615], ["O", 0.0231, 0.0281, 0.6403], ["O", 0.3209, 0.1833, 0.6447], ["O", 0.5287, 0.0043, 0.963], ["Ta", 0.8932, 0.036, 0.8133], ["O", 0.5239, 0.3026, 0.81], ["O", 0.0174, 0.9896, 0.9611], ["O", 0.5806, 0.8832, 0.9077], ["O", 0.5388, 0.6934, 0.6919], ["O", 0.8228, 0.6807, 0.8741], ["Ta", 0.5263, 0.8396, 0.6677], ["O", 0.0221, 0.3953, 0.8516], ["Ta", 0.9988, 0.8175, 0.7175], ["Ta", 0.1651, 0.4478, 0.877], ["Ta", 0.9894, 0.8569, 0.934], ["O", 0.3554, 0.2676, 0.9068], ["O", 0.0361, 0.0019, 0.8047], ["O", 0.5747, 0.7734, 0.8533], ["Ta", 0.6138, 0.372, 0.776], ["O", 0.1447, 0.5111, 0.6879], ["O", 0.7707, 0.3605, 0.7854], ["O", 0.3582, 0.7761, 0.694], ["Ta", 0.1835, 0.687, 0.6685], ["Ta", 0.7212, 0.737, 0.8497], ["O", 0.3216, 0.8093, 0.9158], ["O", 0.0648, 0.9804, 0.6921], ["O", 0.1552, 0.5261, 0.9152], ["Ta", 0.4874, 0.8506, 0.9416], ["O", 0.7446, 0.9286, 0.7888], ["Ta", 0.4932, 0.3005, 0.6725], ["Ta", 0.8305, 0.5142, 0.8906], ["O", 0.1789, 0.9698, 0.7363], ["O", 0.2748, 0.1355, 0.7821], ["Ta", 0.5115, 0.1479, 0.8355], ["O", 0.931, 0.2221, 0.8111], ["Ta", 0.6712, 0.6398, 0.6706], ["O", 0.0003, 0.6766, 0.9131], ["O", 0.8526, 0.2252, 0.6421], ["O", 0.5139, 0.4827, 0.6454], ["Ta", 0.4672, 0.4328, 0.8783], ["Ta", 0.1455, 0.1374, 0.6689], ["Ta", 0.4056, 0.672, 0.7274], ["O", 0.5452, 0.9931, 0.6426], ["Ta", 0.725, 0.7578, 0.7715], ["O", 0.8839, 0.2952, 0.6964], ["Ta", 0.1013, 0.633, 0.7685], ["O", 0.8706, 0.154, 0.7487], ["O", 0.8235, 0.7351, 0.6972], ["O", 0.6016, 0.781, 0.961], ["O", 0.0485, 0.2779, 0.9026], ["O", 0.6235, 0.293, 0.6438], ["O", 0.8255, 0.4504, 0.8528], ["O", 0.0811, 0.7328, 0.6943], ["O", 0.5279, 0.4778, 0.9584], ["O", 0.1312, 0.808, 0.9608], ["O", 0.4026, 0.0192, 0.8075], ["Sc", 0.6867, 0.1651, 0.6727], ["O", 0.156, 0.9702, 0.9085], ["O", 0.8314, 0.8324, 0.9167], ["O", 0.3174, 0.6965, 0.9619], ["O", 0.3218, 0.492, 0.7284], ["O", 0.06, 0.2254, 0.691], ["O", 0.1771, 0.8117, 0.6419], ["O", 0.149, 0.3125, 0.6432], ["O", 0.2331, 0.0293, 0.8476], ["O", 0.1464, 0.2236, 0.7436], ["O", 0.6114, 0.4705, 0.6922], ["O", 0.3166, 0.2248, 0.6974], ["O", 0.0488, 0.4523, 0.7502], ["O", 0.4703, 0.2543, 0.8637], ["Ta", 0.3286, 0.089, 0.8898], ["Ta", 0.1518, 0.6768, 0.9355], ["O", 0.6453, 0.7906, 0.6438], ["O", 0.0235, 0.5255, 0.8031], ["O", 0.7996, 0.6543, 0.6428], ["O", 0.4822, 0.2683, 0.7471], ["O", 0.2901, 0.3897, 0.8636], ["Ta", 0.8834, 0.3636, 0.8219], ["Sc", 0.4464, 0.8205, 0.8742], ["Sc", 0.6584, 0.6633, 0.9348], ["O", 0.8794, 0.4, 0.9106], ["O", 0.8815, 0.8364, 0.7491], ["O", 0.0264, 0.513, 0.9608], ["O", 0.2849, 0.7049, 0.7532], ["O", 0.3528, 0.187, 0.9637], ["Ta", 0.501, 0.2916, 0.9401], ["O", 0.8372, 0.6932, 0.9589], ["O", 0.5406, 0.1884, 0.6926], ["O", 0.2764, 0.6358, 0.8672], ["Ta", 0.0, 0.3349, 0.9365], ["O", 0.694, 0.1919, 0.8319], ["O", 0.5814, 0.5336, 0.8479], ["O", 0.5633, 0.7322, 0.7518], ["O", 0.855, 0.1972, 0.9589], ["O", 0.041, 0.5186, 0.6423], ["O", 0.5071, 0.5788, 0.9034]]}, "definitions": "The barrier for holes is the channel's valence edge less the insulator's, and that for electrons is the insulator's conduction edge less the channel's. By our own rule, the glass's valence edge passes over one filled level for every 20 anions, which in oxides usually puts it 0.2 to 0.7 eV under the highest, and with nitrogen can put it further. Its conduction edge passes over up to as many empty levels that are spread over fewer than ten atoms.", "run_times": ["r²SCAN and HSE06 on the channel's crystal (4 atoms): 11 s on 16 vCPUs (Intel Xeon).", "melt, quench and vibrations of the glass with PET-MAD, 6 runs (102 atoms): 1,667 to 2,326 s each on 4 vCPUs (AMD EPYC).", "r²SCAN relaxation of the glass in the DFT code, 6 runs (102 atoms): 134 to 610 s each on 16 vCPUs (AMD EPYC, Intel Xeon).", "levels of the glass in the DFT code, once with HSE06 and twice with dielectric-dependent PBE0, 6 runs (102 atoms): 219 to 523 s each on 16 vCPUs (AMD EPYC, Intel Xeon).", "melt and quench of the insulator on the channel with PET-MAD, 10 runs (279 atoms): 696 to 2,383 s each on 16 vCPUs (AMD EPYC, Intel Xeon).", "r²SCAN relaxation of the stack in the DFT code, 10 runs (369 atoms): 390 to 768 s each on 16 vCPUs (AMD EPYC, Intel Xeon)."]}